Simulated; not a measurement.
{"formula": "SrAg2Al5", "space_group": "Immm", "property": "surface energy and work function", "of": {"face": "(0 1 1)", "terminations": ["Sr, with Al at 1.05 Å beneath it as cut", "Al, with Ag at 0.46 Å beneath it as cut"]}, "method": {"name": "r²SCAN on a slab", "program": "dft", "known_error": "In our r²SCAN tests, work functions were 0.2 eV too low on average and up to 0.7 (37 faces of 16 crystals), and five elements' mean surface energies within 21% of measurement; compounds' are untested."}, "notes": ["The surface stress is rough: in our test on one face of a metal, it went from 0.8 to 1.9 N/m with the mesh and the thickness.", "The cut breaks 19.0 Sr–Al (3.47 to 3.75 Å), 7.6 Ag–Al (2.61 Å), 7.6 Al–Al (3.17 Å) and 7.6 Sr–Ag (3.28 Å) bonds per nm², for the two new faces together.", "The slab's two sides differ, so its energy and stress are their means, and any pair of numbers is in the order of the terminations.", "The slab is bare and stoichiometric. A learned potential (PET-OMat) chose its cut and starting positions, from which r²SCAN relaxed it, with its middle held. A reconstruction may have been missed, and no other thickness was tried."], "values": {"mean_surface_energy_J_per_m2": 1.08, "work_function_eV": [2.27, 4.42], "mean_tensile_surface_stress_averaged_over_directions_N_per_m": 1.1, "outer_atoms_move_out_from_slab_middle_A": [{"Sr": -0.21}, {"Al": -0.11}]}, "structure": {"cell": {"a": 4.171, "b": 7.497, "c": 10.139}, "sites": [["Sr", "2a", 0, 0, 0], ["Ag", "4j", 0.5, 0, 0.2499], ["Al", "2d", 0.5, 0, 0.5], ["Al", "8l", 0, 0.1839, 0.3573]], "relaxed_in": "r²SCAN", "starting_structure": "a calculated one from the Open Quantum Materials Database", "slab": {"atoms": 24, "thickness_A": 18.1, "surface_cell": {"a": 4.17, "b": 6.64, "gamma": 71.7}}}, "ground_state": {"method": "r²SCAN", "program": "dft", "energy_above_hull_meV_per_atom": 18, "magnetic_order": "none"}, "notes_on_the_results": {"notes": ["Another cut of this face gives 1.03 J/m²."]}, "run_times": {"this_property": ["The learned potential PET-OMat, first guess at the structure, which DFT may not use (8 atoms): 5 s on 4 vCPUs (AMD EPYC).", "The learned potential PET-OMat, screening and relaxations of candidate slabs, 3 runs (at most 112 atoms): from 22 s (1 face) to 4.8 min (14 faces) on 16 vCPUs (AMD EPYC), summing to 5.7 min.", "r²SCAN relaxation in a fixed cell, 4 runs (cell with vacuum): from 19 s (32 atoms, 25 k-points, 5 steps) to 2.2 min (48 atoms, 30 k-points, 4 steps) on 16 vCPUs, summing to 4.5 min.", "r²SCAN single point, 8 runs: from 7 s (8 atoms, 1,536 k-points) to 2.9 min (48 atoms, 63 k-points, cell with vacuum) on 16 vCPUs, summing to 8.3 min.", "Together these used 4.9 vCPU-hours.", "These runs were for 4 cuts of its faces together."]}}